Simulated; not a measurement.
{"formula": "Pt3AgZn4", "space_group": "Pmmm", "property": "relaxed structure and formation energy", "method": {"name": "r²SCAN", "program": "our DFT code", "known_error": "On alloys and other crystals with few anions or none in our tests, it missed measured formation enthalpies by 0.05 eV per atom and volumes by 1.5% on average. Its competing phases and elements may have used any of our builds. Put on one zero, their energies agreed within 0.13 meV per atom in nine of ten, but about one magnetic run in fifty ended in another state."}, "notes": ["A learned potential took the relaxation's first steps, and DFT finished it. No distortion of lower symmetry was looked for, except any that an order of spins or orbitals brings, so the crystal may be unstable against one.", "The values with spin–orbit coupling rest on a further run, with no atom moved. All the others leave it out. In our tests on six compounds, our DFT code and VASP differed by 0.01 eV per atom on average in the coupling's effect on the formation energy.", "The hull is built from a list of measured and predicted phases of these elements, in the same method. Most of those were relaxed by a learned potential and then loosely by DFT, which in a few left the potential's cell as it was.", "In our tests the cohesive energies of 22 transition metals missed by 0.4 eV per atom on average, and a compound carries its elements' errors in proportion.", "The states at the Fermi level are averaged over about 0.1 eV.", "A label such as Pt1 counts that element's sites, in the structure's order.", "The formation energy is relative to fcc Pt, fcc Ag and hcp Zn.", "Our list of phases has no other structure of this formula, so none was compared."], "values": {"formation_energy_eV_per_atom": -0.464, "energy_above_hull_meV_per_atom": 47, "cohesive_energy_eV_per_atom": 3.69, "band_gap_eV": 0.0, "states_at_fermi_level_per_eV_per_atom": 0.25, "unenhanced_sommerfeld_coefficient_mJ_per_K2_per_mol_of_atoms": 0.6, "density_g_per_cm3": 13.68, "volume_Å3_per_atom": 14.49, "magnetic_order": "none", "formation_energy_with_spin_orbit_eV_per_atom": -0.436, "band_gap_with_spin_orbit_eV": 0.0, "states_at_fermi_level_with_spin_orbit_per_eV_per_atom": 0.27, "dimensions_of_bonding": 3, "is_polar": false, "nearest_neighbours_Å": {"Pt–Zn": 2.6, "Ag–Zn": 2.66}, "neighbours": {"Pt1": "8 Zn (4 at 2.60 and 4 at 2.66 Å) and 2 Pt at 2.87 Å", "Pt2": "8 Zn (2 at 2.62, 4 at 2.66 and 2 at 2.73 Å), 2 Pt at 2.87 Å and 2 Ag at 3.13 Å", "Ag": "8 Zn (4 at 2.66 and 4 at 2.75 Å), 2 Ag at 2.87 Å and 4 Pt at 3.13 Å", "Zn1": "8 Pt (4 at 2.66 and 4 at 2.73 Å) and 6 Zn (2 at 2.87 and 4 at 3.12 Å)", "Zn2": "4 Pt at 2.62 Å, 4 Ag at 2.66 Å and 2 Zn at 2.87 Å", "Zn3": "6 Pt (2 at 2.60 and 4 at 2.66 Å), 2 Ag at 2.75 Å and 4 Zn (2 at 2.87 and 2 at 3.12 Å)"}, "lowest_mixture_of_other_formulas": [{"formula": "Pt7Zn12", "space_group": "Pbam", "share_of_atoms": 0.475, "formation_energy_eV_per_atom": -0.542, "structure_is_from": "the Materials Project"}, {"formula": "PtZn", "space_group": "P4/mmm", "share_of_atoms": 0.4, "formation_energy_eV_per_atom": -0.632, "structure_is_from": "the Materials Project"}, {"formula": "Ag", "share_of_atoms": 0.125}], "energy_above_that_mixture_meV_per_atom": 47}, "structure": {"cell": {"a": 2.865, "b": 4.481, "c": 9.027}, "sites": [["Pt", "1a", 0, 0, 0], ["Pt", "2r", 0, 0.5, 0.2573], ["Ag", "1c", 0, 0, 0.5], ["Zn", "1f", 0.5, 0.5, 0], ["Zn", "1h", 0.5, 0.5, 0.5], ["Zn", "2s", 0.5, 0, 0.2405]], "relaxed_in": "r²SCAN", "before_relaxation": {"source": "a calculated one from the Alexandria database", "space_group": "Pmmm", "cell": {"a": 2.891, "b": 4.54, "c": 9.132}, "sites": [["Pt", "1a", 0, 0, 0], ["Pt", "2r", 0, 0.5, 0.2572], ["Ag", "1c", 0, 0, 0.5], ["Zn", "1f", 0.5, 0.5, 0], ["Zn", "1h", 0.5, 0.5, 0.5], ["Zn", "2s", 0.5, 0, 0.2402]]}}, "notes_on_the_results": {"notes": ["No lower state came from starting with parallel spins."]}, "run_times": {"relaxation_and_ground_state": ["The learned potential PET-MAD, first guess at the structure, which DFT may not use (8 atoms): 11 s on 4 vCPUs (Intel Xeon).", "Our DFT code, r²SCAN single point, 5 runs (8 atoms): from 7 s (270 k-points, light settings) to 20 s (756 k-points) on 4 vCPUs (AMD EPYC), summing to 62 s.", "Our DFT code, r²SCAN relaxation, 2 runs (8 atoms): 10 s (324 k-points, 6 steps) and 13 s (756 k-points, 5 steps) on 16 vCPUs (AMD EPYC).", "Our DFT code, r²SCAN single point with band energies (8 atoms, 360 k-points, bands at 336 k-points): 9 s on 16 vCPUs (AMD EPYC).", "Our DFT code, r²SCAN single point with density of states (8 atoms, 216 k-points, 1,728-point k-mesh for the density of states): 13 s on 16 vCPUs (AMD EPYC).", "Our DFT code, r²SCAN+SOC single point with density of states (8 atoms, 216 k-points, 1,728-point k-mesh for the density of states): 26 s on 16 vCPUs (AMD EPYC).", "Together these used 24 vCPU-minutes."]}}